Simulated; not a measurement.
{"material": "amorphous SiO₂/largely crystalline HfO₂ with an oxide layer of 50% Lu and 50% Tl", "family": "dipole layers between amorphous silica and largely crystalline hafnia", "design": {"dopant": "Tl", "codopant": "Lu", "share": 50}, "added_cations_1e14_per_cm2": {"Lu": 3.63, "Tl": 3.63}, "method": "Learned potentials made this structure. NEP89 quenched the two films, and PET-MAD relaxed them, and then, with every mass set to 25 u, melted the middle of the stack at 5000 K, held it at 3200 K for 4.5 ps, cooled it to 1400 K in 9 ps and then to 100 K, and relaxed it. r²SCAN at 500 eV (PAW, Γ point, dipole correction) then relaxed it for up to 12 steps, towards 0.12 eV/Å. Atoms tagged 0 stayed where the potentials put them, and those tagged 2 moved as one body. The undoped stacks' and crystalline oxides' values were calculated beforehand in the DFT code, with the same PAW files. A threshold shift is the vacuum step of a blank, which is the same stack with a layer of HfO₂, less this stack's.", "check_against_measurements": "This method missed its check: for six elements, differences between mean shifts were 0.32 V off, where 0.25 was allowed and predicting no change gives 0.44. That supports a large change's direction, and not its size. The other quantities are unchecked. No measured shift was compared for Lu. No measured shift was compared for Tl.", "limits": "There is no silicon channel, gate metal or fixed charge, and the layer was put at the interface by hand. The potentials have no explicit long-range electrostatics. PET-MAD's energies favour large dipoles more than r²SCAN's do, so it probably exaggerates differences between layers. The slab's free faces can set its gap. The melt's height is fixed by an assumed volume for each oxide, which the added thickness mostly repeats.", "note": "This is one small glass. Its step scatters from glass to glass by 0.6 to 1.2 V, depending on the layer, so only the mean of many is a prediction. A state's shares are as the DFT code divides it among the atoms, and another division would give other shares.", "zero_of_the_shifts": "The blank only adds HfO₂ to HfO₂, which should shift nothing, yet its vacuum step lies 0.26 ± 0.05 V from that of the stack with no layer, for an unknown cause. So the zero of these shifts is unsure by about that much, and those from the blank were mostly more negative than the measured ones.", "threshold_shift_of_all_cells_V": {"mean": -0.734, "standard_error": 0.084, "cells": 125, "mean_from_the_stack_with_no_layer": -0.454}, "r2SCAN": {"vacuum_step_hafnia_less_silica_eV": -1.533, "slab_gap_eV": 3.741, "highest_filled_state_shares": {"Si": 0.03, "O": 0.63, "Hf": 0.02, "Tl": 0.3, "Lu": 0.02}, "lowest_empty_state_shares": {"Si": 0.01, "O": 0.36, "Hf": 0.06, "Tl": 0.52, "Lu": 0.05}, "threshold_shift_V": -0.262, "largest_force_left_eV_per_angstrom": 0.117, "dopants": {"Lu": {"effective_coordination_number": 4.86, "oxygen_bond_angstrom": 2.158, "share_of_its_oxygens_on_Si": 0.39, "share_of_its_oxygens_on_Hf": 0.72}, "Tl": {"effective_coordination_number": 2.87, "oxygen_bond_angstrom": 2.625, "share_of_its_oxygens_on_Si": 0.38, "share_of_its_oxygens_on_Hf": 0.69}}, "Si_O_Si_bridges": 42, "oxygens_on_one_Si": 11, "O_O_bonds": 0}, "structure_from_the_learned_potentials": {"cell_angstrom": [10.5, 10.5, 29.0], "elements": "Si O O Si O O Si O O O O O O O O O O O Si Si O Si O O O O Si Si O O Si O O Si Si O Si O Si Si O O O O Si Si O O O O O O O Si Si O O O Si Si Si O O Si O O O Si O O O Si O O O O Hf O O O O Hf O O O O Hf O O O O O O Hf O Hf O O Hf O O O O Hf Hf Hf Hf Hf O Hf Hf Hf Hf O Hf Hf Hf O Hf O O O O Hf O Hf O O O O O O O O O O Hf O O Hf O Hf O O Tl O Lu O Tl Tl O Tl O Lu O O O O Lu Lu", "tags": "0010011010001101100100001001101110110010011110000110110111001001011101011112112111121122221212222122122211212111212211221112211122121222112221121111111111111111", "positions_angstrom": [[9.808, 4.388, 6.0], [6.827, 3.411, 7.794], [6.312, 8.578, 11.276], [0.954, 9.727, 6.447], [6.502, 7.398, 5.451], [4.744, 6.611, 9.928], [2.949, 4.473, 9.183], [2.878, 5.903, 8.356], [8.48, 7.696, 9.755], [0.759, 0.532, 5.462], [5.803, 4.938, 6.003], [9.678, 7.114, 7.455], [4.764, 6.082, 12.522], [5.616, 2.603, 12.877], [9.866, 4.404, 7.615], [1.168, 8.884, 10.122], [6.944, 10.08, 15.88], [4.779, 7.23, 7.288], [6.358, 0.833, 6.435], [8.936, 0.267, 11.227], [8.28, 4.0, 5.606], [10.03, 7.358, 5.892], [0.396, 3.266, 5.507], [7.738, 0.859, 7.334], [6.57, 4.773, 9.912], [0.888, 8.255, 5.766], [6.811, 3.658, 6.197], [7.669, 7.856, 11.158], [3.456, 8.584, 9.103], [4.859, 0.7, 7.152], [0.042, 4.794, 9.054], [2.516, 7.009, 11.333], [7.66, 3.667, 11.923], [3.263, 0.778, 7.586], [5.864, 3.544, 9.094], [3.293, 4.645, 10.768], [3.914, 7.117, 8.632], [10.159, 9.804, 7.469], [6.653, 2.333, 11.688], [6.037, 6.415, 6.647], [4.265, 3.652, 8.613], [9.067, 8.666, 16.682], [6.035, 2.322, 10.168], [1.424, 3.885, 9.09], [3.888, 6.115, 11.221], [0.844, 1.93, 6.312], [7.196, 6.24, 7.805], [6.655, 10.052, 5.454], [10.175, 5.834, 5.325], [2.954, 10.09, 11.541], [0.56, 6.268, 9.569], [2.39, 1.992, 6.875], [0.512, 9.147, 13.638], [2.662, 9.685, 10.007], [7.415, 8.677, 5.849], [10.237, 0.853, 11.902], [9.296, 4.537, 10.091], [2.953, 0.616, 9.193], [9.21, 0.554, 7.981], [8.287, 7.394, 8.224], [8.418, 10.178, 16.489], [6.299, 2.237, 5.591], [8.869, 8.301, 5.204], [1.053, 7.34, 10.688], [10.222, 1.77, 7.512], [7.796, 6.282, 11.675], [7.574, 0.981, 11.795], [7.899, 4.87, 10.839], [7.6, 8.695, 7.491], [8.975, 0.334, 9.598], [2.43, 9.941, 7.115], [9.891, 8.226, 13.03], [4.39, 5.126, 15.066], [8.627, 5.897, 17.664], [2.58, 3.05, 16.658], [6.318, 8.94, 23.784], [4.323, 6.626, 16.312], [4.329, 5.292, 17.97], [2.82, 8.943, 23.786], [6.084, 2.331, 19.198], [9.933, 0.37, 20.057], [0.888, 1.862, 16.371], [7.483, 5.189, 14.855], [4.565, 6.538, 21.782], [0.805, 2.846, 18.532], [6.378, 7.272, 16.409], [4.563, 2.54, 23.358], [9.816, 6.502, 23.743], [1.066, 9.262, 21.973], [2.816, 3.688, 23.796], [10.173, 3.495, 16.18], [6.314, 1.247, 23.729], [6.258, 10.476, 20.197], [2.817, 10.377, 22.253], [1.059, 1.292, 21.773], [6.318, 10.378, 22.256], [4.562, 1.287, 21.773], [9.792, 5.225, 20.063], [9.818, 10.382, 22.259], [9.818, 8.945, 23.791], [9.603, 7.765, 19.816], [4.568, 9.26, 21.967], [8.067, 1.291, 21.777], [4.568, 7.794, 23.363], [1.315, 1.284, 19.686], [7.769, 1.362, 19.607], [1.064, 2.54, 23.363], [2.684, 4.074, 18.328], [6.311, 3.689, 23.786], [9.811, 4.208, 18.031], [8.019, 6.526, 19.611], [8.141, 6.746, 15.805], [8.069, 7.794, 23.364], [6.371, 5.374, 20.147], [6.315, 5.128, 22.262], [2.815, 5.129, 22.269], [0.908, 6.606, 19.687], [8.025, 10.45, 18.114], [1.067, 7.796, 23.368], [9.815, 1.249, 23.734], [2.464, 7.182, 16.15], [2.798, 0.025, 20.161], [4.494, 0.072, 17.889], [9.817, 5.132, 22.269], [8.07, 6.54, 21.781], [4.756, 6.479, 19.6], [8.629, 2.882, 18.752], [4.479, 8.778, 15.986], [8.067, 4.014, 21.976], [8.071, 9.263, 21.971], [1.099, 5.364, 18.104], [2.817, 6.501, 23.739], [4.188, 7.897, 18.316], [2.812, 1.247, 23.724], [1.066, 4.015, 21.981], [6.32, 6.498, 23.734], [5.852, 9.11, 17.423], [1.379, 8.221, 18.692], [4.562, 4.011, 21.971], [8.065, 2.542, 23.363], [9.814, 3.691, 23.795], [4.625, 1.109, 19.623], [3.09, 2.559, 19.584], [1.063, 6.543, 21.785], [1.721, 5.498, 14.532], [9.546, 0.735, 16.053], [10.06, 9.326, 18.547], [2.817, 5.612, 20.099], [5.16, 9.613, 13.058], [8.26, 2.642, 14.769], [1.784, 1.234, 14.749], [4.435, 1.851, 15.465], [8.932, 7.536, 14.096], [5.828, 4.699, 13.621], [8.811, 9.073, 11.875], [0.022, 7.187, 11.941], [1.242, 0.314, 17.791], [6.558, 7.758, 19.063], [2.72, 9.092, 17.258], [1.457, 0.28, 12.905]]}, "structure_after_r2SCAN": {"cell_angstrom": [10.5, 10.5, 29.0], "elements": "Si O O Si O O Si O O O O O O O O O O O Si Si O Si O O O O Si Si O O Si O O Si Si O Si O Si Si O O O O Si Si O O O O O O O Si Si O O O Si Si Si O O Si O O O Si O O O Si O O O O Hf O O O O Hf O O O O Hf O O O O O O Hf O Hf O O Hf O O O O Hf Hf Hf Hf Hf O Hf Hf Hf Hf O Hf Hf Hf O Hf O O O O Hf O Hf O O O O O O O O O O Hf O O Hf O Hf O O Tl O Lu O Tl Tl O Tl O Lu O O O O Lu Lu", "tags": "0010011010001101100100001001101110110010011110000110110111001001011101011112112111121122221212222122122211212111212211221112211122121222112221121111111111111111", "positions_angstrom": [[9.808, 4.388, 6.0], [6.827, 3.411, 7.794], [6.309, 8.478, 11.352], [0.954, 9.727, 6.447], [6.502, 7.398, 5.451], [4.747, 6.601, 9.924], [2.952, 4.473, 9.181], [2.878, 5.903, 8.356], [8.454, 7.642, 9.765], [0.759, 0.532, 5.462], [5.803, 4.938, 6.003], [9.678, 7.114, 7.455], [4.76, 6.026, 12.536], [5.656, 2.542, 12.818], [9.866, 4.404, 7.615], [1.192, 8.886, 10.119], [7.206, 9.761, 15.778], [4.779, 7.23, 7.288], [6.358, 0.833, 6.435], [8.939, 0.184, 11.213], [8.28, 4.0, 5.606], [10.03, 7.358, 5.892], [0.396, 3.266, 5.507], [7.738, 0.859, 7.334], [6.561, 4.735, 9.923], [0.888, 8.255, 5.766], [6.811, 3.658, 6.197], [7.669, 7.777, 11.182], [3.473, 8.589, 9.076], [4.859, 0.7, 7.152], [0.065, 4.796, 9.039], [2.537, 7.008, 11.316], [7.708, 3.555, 11.84], [3.263, 0.778, 7.586], [5.858, 3.518, 9.087], [3.291, 4.64, 10.764], [3.914, 7.117, 8.632], [10.159, 9.804, 7.469], [6.674, 2.237, 11.626], [6.037, 6.415, 6.647], [4.265, 3.652, 8.613], [9.329, 8.346, 16.593], [6.041, 2.263, 10.115], [1.433, 3.875, 9.084], [3.9, 6.102, 11.224], [0.844, 1.93, 6.312], [7.196, 6.24, 7.805], [6.655, 10.052, 5.454], [10.175, 5.834, 5.325], [3.038, 10.039, 11.516], [0.584, 6.274, 9.524], [2.39, 1.992, 6.875], [0.541, 9.066, 13.582], [2.693, 9.676, 9.992], [7.415, 8.677, 5.849], [10.227, 0.795, 11.891], [9.328, 4.525, 10.077], [2.961, 0.616, 9.19], [9.21, 0.554, 7.981], [8.287, 7.394, 8.224], [8.68, 9.866, 16.39], [6.299, 2.237, 5.591], [8.869, 8.301, 5.204], [1.08, 7.328, 10.66], [10.222, 1.77, 7.512], [7.799, 6.191, 11.684], [7.56, 0.875, 11.754], [7.921, 4.806, 10.806], [7.6, 8.695, 7.491], [8.975, 0.291, 9.587], [2.43, 9.941, 7.115], [9.917, 8.146, 12.985], [4.646, 4.819, 15.017], [8.88, 5.556, 17.574], [2.838, 2.749, 16.592], [6.602, 8.575, 23.695], [4.575, 6.318, 16.275], [4.593, 4.947, 17.9], [3.104, 8.578, 23.697], [6.382, 1.986, 19.129], [10.214, 0.01, 19.972], [1.121, 1.565, 16.318], [7.738, 4.925, 14.724], [4.849, 6.173, 21.692], [1.078, 2.53, 18.488], [6.63, 6.937, 16.353], [4.847, 2.175, 23.269], [10.101, 6.136, 23.654], [1.351, 8.897, 21.883], [3.101, 3.323, 23.706], [10.429, 3.196, 16.113], [6.598, 0.882, 23.639], [6.534, 10.117, 20.104], [3.101, 10.012, 22.163], [1.343, 0.927, 21.684], [6.603, 10.013, 22.166], [4.847, 0.922, 21.683], [10.069, 4.876, 19.977], [10.102, 10.017, 22.169], [10.102, 8.58, 23.701], [9.889, 7.422, 19.723], [4.852, 8.895, 21.878], [8.351, 0.926, 21.687], [4.853, 7.429, 23.273], [1.603, 0.94, 19.602], [8.057, 1.002, 19.524], [1.348, 2.175, 23.274], [2.938, 3.741, 18.268], [6.596, 3.324, 23.696], [10.069, 3.88, 17.963], [8.299, 6.19, 19.52], [8.378, 6.451, 15.731], [8.354, 7.429, 23.274], [6.654, 5.034, 20.061], [6.599, 4.763, 22.172], [3.1, 4.764, 22.179], [1.187, 6.265, 19.601], [8.276, 10.104, 18.019], [1.352, 7.431, 23.278], [10.099, 0.884, 23.644], [2.718, 6.872, 16.099], [3.083, -0.33, 20.067], [4.782, -0.26, 17.81], [10.101, 4.766, 22.18], [8.354, 6.175, 21.691], [5.038, 6.122, 19.518], [8.931, 2.503, 18.665], [4.752, 8.443, 15.922], [8.352, 3.649, 21.886], [8.355, 8.898, 21.881], [1.364, 5.037, 18.018], [3.101, 6.136, 23.65], [4.492, 7.562, 18.258], [3.097, 0.882, 23.634], [1.35, 3.65, 21.891], [6.604, 6.133, 23.644], [6.154, 8.795, 17.349], [1.667, 7.881, 18.623], [4.846, 3.646, 21.881], [8.349, 2.177, 23.273], [10.098, 3.326, 23.706], [4.917, 0.775, 19.541], [3.37, 2.204, 19.499], [1.347, 6.178, 21.696], [2.035, 5.165, 14.492], [9.801, 0.438, 15.988], [10.342, 8.985, 18.443], [3.096, 5.249, 20.022], [5.206, 9.477, 13.16], [8.579, 2.419, 14.558], [1.98, 1.016, 14.674], [4.75, 1.706, 15.406], [8.956, 7.418, 14.014], [6.015, 4.615, 13.477], [8.827, 9.007, 11.857], [0.028, 7.128, 11.878], [1.514, -0.008, 17.712], [6.86, 7.42, 18.972], [3.024, 8.798, 17.228], [1.502, 0.198, 12.828]]}, "run_times": ["melt and quench of 2 cells with the learned potential PET-MAD, 64 runs (160 atoms): 1,968 to 5,215 s each on 4 vCPUs (AMD EPYC, Intel Xeon).", "r²SCAN relaxation, 125 runs (160 atoms): 128 to 1,288 s each on 16 vCPUs (AMD EPYC, Intel Xeon).", "HSE06 single point, 4 runs (160 atoms): 514 to 918 s each on 16 vCPUs (AMD EPYC, Intel Xeon)."]}